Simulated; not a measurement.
{"title": "Selective deposition: binding and first reactions of Ru(cymene)(chd) [(1,3-cyclohexadiene)(p-cymene)ruthenium] on methylated amorphous SiO₂ (a model of SiOCH), with 2.8 Si–CH₃ and 1.4 OH per nm²", "notation": "A star marks what is bound to the surface. ·H marks a molecule or ligand that has taken up a hydrogen. cymene is p-cymene and chd is 1,3-cyclohexadiene.", "series": [{"series": "Selective deposition: Ru(cymene)(chd) [(1,3-cyclohexadiene)(p-cymene)ruthenium] on each surface", "what_changes": "the surface"}, {"series": "Selective deposition: each precursor on methylated amorphous SiO₂ (a model of SiOCH), with 2.8 Si–CH₃ and 1.4 OH per nm²", "what_changes": "the precursor"}], "method": {"slab": "The slab was cut from a glass that the learned potential PET-MAD-S 1.6 quenched from the melt, and that r²SCAN+rVV10 relaxed to zero stress. Its lower part is held, and the cut bonds there are capped with H or OH. That potential chose which silanols to condense, and CH₃ then took the place of four of the six OH that were left. One OH lies in the open, and the other is sheltered, on a Si that also bears a CH₃. r²SCAN+rVV10 relaxed that, and found none of a learned potential's annealed forms lower. For this record DFT relaxed all but the 34 held atoms of the slab's 109 (Si₂₉C₄H₂₀O₅₆), in a periodic cell of 12.05 by 12.04 Å at 91° (1.45 nm²) that is 35 Å high.", "dft": "Plane-wave PAW DFT, with a cutoff of 540 eV (around which the plane waves fade out), the Γ point alone, Gaussian smearing of 0.01 eV and a dipole correction. Each gas is one molecule in a box, at the same cutoff. Structures were converged on r²SCAN+rVV10's own forces, to 0.03 eV/Å unless a doubt says otherwise, by our optimiser, in which a learned potential only chooses the next point. Each energy is then a single point with a search for lower electronic states, magnetic ones included. The values in HSE06-D3(BJ), optB88-vdW, rev-vdW-DF2 and ωB97M-V are such single points on r²SCAN+rVV10's structures, and not those methods' own minima or saddles. ωB97M-V was run only where r²SCAN+rVV10 gives the slab a gap of over 1.2 eV in all the states concerned.", "search_for_poses": "Poses of the whole molecule were proposed by the learned potential PET-MAD-S 1.6.0 and another learned potential, from 240 starts and by brief heating. DFT relaxed 6 of the lowest. The bound state is the lowest that stayed whole, of those and of the reactions' own starts, and a lower one may exist.", "search_for_reactions": "The sorts of reaction were chosen by rule, from the molecule's groups and the face's sites. Each was searched with the potential PET-MAD (PET-MAD-S 1.6, learned from r²SCAN without spin), with D3(BJ) added, from many docked starts at a few sites of each kind and from the lowest poses, by climbing from half-made bonds and by driving them. A second search with a learned potential proposed further paths. DFT followed the likeliest paths of the likeliest sorts, going by their tops and by how firmly their products are held. A product is its own path's, where one was joined, and a lower one may lie at another site. A saddle has a negative curvature in DFT, and was followed down on both sides. No barrier was searched for between the gas, the bound state and a path's own start. A lower path, or another reaction altogether, may exist.", "warnings": "The optimiser's points go through the program's interface for dynamics, which can warn of a trajectory's energy whenever the search jumps to an unrelated structure. A real change of electronic state at a given structure shows against its single point, and is then listed as a doubt.", "states": "All of these are r²SCAN+rVV10's, unless a key names another method. An atom's number is its place in the cell, and a bonded neighbour is any atom within about 1.3 times the sum of the covalent radii, which at a saddle can be a mere contact. Energies count from the surface before the step, with any arriving gas far away. An imaginary wavenumber is from DFT's curvature along a direction that the optimiser's model gave, so its size is a lower limit. A slab's gap and edges are those of the whole thin slab at its k-points, surface states and underside included, so they aren't the material's own. Where a molecule has no bound empty level, its LUMO is a state of its box. The dipole is the whole cell's, and is positive where its positive end is on top. Lists of vibrations hold the other atoms still, and so can give a smaller imaginary one. Positions are those of the molecule and the atoms that hold it, with the vacuum along +z."}, "known_errors": ["This method's transition states missed our check against measurements: r²SCAN+rVV10 put 18 of 19, mostly of small molecules on silicon and metals, lower against the gas than experiments do, and was off by 0.38 eV on average (76% of their mean size, or 3.7 decades in a rate at 250 °C), and rev-vdW-DF2 by 0.30 eV (59%). A second check judged r²SCAN+rVV10's mean errors by pass marks that we fixed beforehand. Its measurements are mostly of small molecules, and its desorptions mostly of weakly bound ones, near 200 K. The 55 free-energy barriers to desorption from metals were 22% off, mostly too high, which passes, but is no better than guessing one value for all (rev-vdW-DF2 was 30% off, mostly too low, and misses). Without Au and Ag r²SCAN+rVV10's error is 32%, which would miss. The 31 on bare oxides and graphite were 18% off, which passes (rev-vdW-DF2 was 29% off, and misses). The 20 prefactors of desorption were 1.5 decades off, mostly too high, which only just passes, but is no better than guessing one value for all. The 16 free-energy barriers to a first reaction on metals were 26% off, mostly too low, which misses (rev-vdW-DF2 was 26% off, mostly too low, and misses). The 14 free-energy barriers to a layer's decomposition on metals were 51% off, mostly too high, which misses, and is no better than guessing one value for all (rev-vdW-DF2 was 50% off, and misses). The worst was four times too high, in a perfect layer that left its fragments no free site, and 3 more layers gave no value. The 10 chances that a precursor reacts at a collision were 4.2 decades off, too high in 8, which misses, and is no better than guessing one value for all (rev-vdW-DF2 was 4.0 decades off, too high in 8, and misses). About half of those references are our estimates from the dose that saturates a face, whereas the calculation is for its best site. The 12 chances that H₂ or CH₄ reacts at a collision with a metal were 1.6 decades off, too high in 12, which passes (rev-vdW-DF2 was 1.0 decades off, too high in 10, and passes). The 43 full layers' densities were 27% off, which misses. On metals the outcome was right for 42 of 43 molecules that react on heating, and 18 of 27 that leave whole, which misses. Another 5 of its slowest cases hadn't ended. No rate was checked for a precursor of Mo, Ru or Hf, on a native oxide, or for any precursor on a layer.", "In r²SCAN+rVV10, 39 bound states moved by 0.02 eV on average (1% of the binding), and by 0.2 eV at most. The tops of 34 fastest reactions moved by 0.11 eV (11% of the barrier): four were lower by 0.1 to 0.5 eV, and three were higher, the worst by 0.8 and 1.2 eV. Once a slower reaction's top fell by 0.5 eV, which made it the fastest. Both searches share their potentials and their rules for sites, so they can miss the same path.", "Outside the rates, energies are electronic ones, extrapolated to no smearing, with no zero-point, thermal or entropy terms and no spin–orbit coupling. They hold for this slab and coverage, and the slab's size wasn't varied for this case.", "The face is one ideal slab, without steps, defects or impurities other than any that its description names, and it carries one such molecule in each cell.", "These are calculated steps on ideal slabs, and no forecast of whether or where a film grows, even where the methods agree. A rule that we built on such steps called 22 of 50 published cases of selective deposition rightly (44%), where always saying “no selectivity” gets 25.", "The SiOCH slab may not be in its lowest form. "], "doubts": ["This is one patch of 1.5 nm² of one glass, whose sites differ from each other and from other patches'. It has strained small rings, and hollows about 5 Å deep. Its methyls are all on top, where a real low-k film also has them inside, and often pores.", "Some of these results are doubtful; see the notes after them."], "binding": {"value": {"quantity": "adsorption energy, which is negative where it binds. With its sign turned it's the barrier to desorption, if none lies in the way of adsorption", "eV": {"r²SCAN+rVV10": -0.93, "HSE06-D3(BJ)": -1.02, "optB88-vdW": -1.23, "rev-vdW-DF2": -0.79, "ωB97M-V": -1.08}, "agreement": "The slab's 5 methods with dispersion agree on the sign, and span 0.44 eV, or 47% of r²SCAN+rVV10's value."}, "relaxed_poses_above_the_lowest_in_r²SCAN+rVV10_eV": "0.00, 0.01, 0.02, 0.05, 0.05, 0.12. These are the relaxations' own energies, before any search for a lower magnetic state.", "held_by": "no bond or hydrogen bond, going by distances", "shortest_distances_Å": {"its Ru to the face's H": 2.81}, "states": {"the surface alone": {"bonded_neighbours_Å": {"H107": "O106 0.96"}, "bader_charges_e": {"H107": 0.61}, "gap_eV": {"r²SCAN+rVV10": 6.29, "HSE06-D3(BJ)": 7.33}, "band_edges_from_the_vacuum_eV": {"r²SCAN+rVV10": {"highest_filled": -7.73, "lowest_empty": -1.43}, "HSE06-D3(BJ)": {"highest_filled": -8.57, "lowest_empty": -1.24}}, "dipole_e_Å": -0.13}, "the free molecule": {"bonded_neighbours_Å": {"Ru110": "10 C at 2.12 to 2.25", "C120": "H134 1.08, C119 1.41, C114 1.43, Ru110 2.20"}, "bader_charges_e": {"Ru110": 0.67, "C120": -0.11}, "homo_lumo_gap_eV": {"r²SCAN+rVV10": 3.69, "HSE06-D3(BJ)": 4.35}}, "the bound molecule": {"bonded_neighbours_Å": {"H107": "O106 0.97", "Ru110": "10 C at 2.12 to 2.27", "C120": "H134 1.09, C119 1.42, C114 1.43, Ru110 2.22"}, "bader_charges_e": {"H107": 0.63, "Ru110": 0.65, "C120": -0.12, "sum over the atoms from the gas": 0.04}, "gap_eV": {"r²SCAN+rVV10": 3.08, "HSE06-D3(BJ)": 3.71}, "dipole_e_Å": -0.24}}, "vibrations": {"method": "r²SCAN+rVV10, harmonic, with imaginary wavenumbers written as negative", "moving_atoms": "C16H22Ru", "zero_point_energy_less_the_reactants_eV": 0.05, "wavenumbers_per_cm": [3183, 3158, 3155, 3151, 3141, 3132, 3121, 3117, 3111, 3097, 3095, 3092, 3090, 3079, 3048, 3025, 3023, 3023, 3022, 3009, 2977, 2958, 1549, 1519, 1504, 1497, 1495, 1487, 1480, 1477, 1477, 1471, 1470, 1448, 1446, 1420, 1410, 1399, 1397, 1393, 1373, 1347, 1346, 1330, 1318, 1295, 1272, 1258, 1229, 1216, 1196, 1166, 1158, 1153, 1125, 1123, 1100, 1075, 1065, 1044, 1040, 1023, 1021, 1013, 993, 961, 947, 927, 922, 917, 907, 898, 890, 875, 867, 857, 850, 832, 814, 809, 692, 681, 650, 643, 583, 564, 531, 521, 475, 449, 441, 415, 410, 386, 375, 366, 342, 311, 302, 283, 272, 228, 210, 190, 178, 156, 150, 120, 115, 87, 76, 66, 61, 47, 38, 33, 26]}, "positions_Å": "O106 10.91 0.91 15.99; H107 11.83 0.96 16.28; Ru110 13.89 1.59 18.08; C111 16.12 3.86 14.58; C112 15.10 3.86 15.73; C113 15.40 4.98 16.72; C114 15.06 2.49 16.35; C115 15.95 2.09 17.37; C116 15.92 0.76 17.88; C117 15.02 -0.21 17.38; C118 15.03 -1.61 17.91; C119 14.13 0.19 16.35; C120 14.14 1.52 15.87; H121 17.12 3.67 14.97; H122 16.13 4.83 14.06; H123 15.90 3.08 13.85; H124 14.11 4.04 15.30; H125 16.43 4.92 17.10; H126 15.30 5.95 16.24; H127 14.73 4.93 17.58; H128 16.63 2.81 17.81; H129 16.57 0.50 18.71; H130 14.04 -2.06 17.84; H131 15.34 -1.63 18.95; H132 15.72 -2.23 17.33; H133 13.42 -0.53 15.95; H134 13.44 1.82 15.09; C135 13.48 3.55 20.40; C136 12.35 3.90 19.43; C137 12.09 2.75 18.48; C138 11.98 1.42 19.00; C139 13.00 1.08 19.94; C140 13.95 2.13 20.17; H141 13.16 3.67 21.44; H142 14.33 4.22 20.27; H143 11.43 4.15 19.98; H144 12.61 4.80 18.86; H145 11.43 2.98 17.65; H146 11.25 0.70 18.66; H147 13.09 0.08 20.33; H148 14.84 1.84 20.71"}, "reactions": [{"sort": "addition of the face's O–H to its chd ligand and its Ru", "equation": "O–H* + Ru(cymene)(chd) → O–Ru(cymene)(chd·H)*", "reacting_bonds": {"where_the_path's_search_began": "at an OH bonded to one Si, with that group's own hydrogen", "bonds_to_form": ["H107–C137", "Ru110–O106"], "bonds_to_break": ["O106–H107"], "bonds_free_to_break_or_stay": ["Ru110–C137"]}, "outcome": "Two saddles were found on the path.", "values": [{"quantity": "barrier, from the bound molecule to the highest saddle", "eV": {"r²SCAN+rVV10": 0.94, "HSE06-D3(BJ)": 1.03, "optB88-vdW": 0.95, "rev-vdW-DF2": 0.92, "ωB97M-V": 0.98}, "agreement": "The slab's 5 methods with dispersion span 0.11 eV, or 12% of r²SCAN+rVV10's value."}, {"quantity": "energy of the highest saddle, from the reactants apart", "eV": {"r²SCAN+rVV10": 0.0, "HSE06-D3(BJ)": 0.0, "optB88-vdW": -0.28, "rev-vdW-DF2": 0.12, "ωB97M-V": -0.1}, "agreement": "The slab's 5 methods with dispersion disagree on the sign, and span 0.40 eV."}, {"quantity": "reaction energy with all the products on the surface, from the reactants apart", "eV": {"r²SCAN+rVV10": -0.7, "HSE06-D3(BJ)": -0.65, "optB88-vdW": -0.96, "rev-vdW-DF2": -0.5, "ωB97M-V": -0.8}, "agreement": "The slab's 5 methods with dispersion agree on the sign, and span 0.46 eV, or 66% of r²SCAN+rVV10's value."}], "notes": ["Where two minima follow each other on the path, the saddle between them wasn't located. They can differ in conformation or in bonding."], "states": [{"state": "the path's start", "is": "a minimum", "energy_eV": -0.79, "lengths_Å": {"H107–C137": 2.5, "Ru110–O106": 3.73, "O106–H107": 0.97, "Ru110–C137": 2.2}, "bonded_neighbours_Å": {"O106": "H107 0.97, Si71 1.60", "H107": "O106 0.97", "Ru110": "10 C at 2.11 to 2.24", "C137": "H145 1.09, C138 1.43, C136 1.52, Ru110 2.20"}, "bader_charges_e": {"O106": -1.48, "H107": 0.63, "Ru110": 0.64, "C137": -0.13, "sum over the atoms from the gas": 0.04}, "gap_eV": {"r²SCAN+rVV10": 3.16, "HSE06-D3(BJ)": 3.81}, "dipole_e_Å": 0.15}, {"state": "saddle 1", "is": "a saddle", "energy_eV": -0.05, "lengths_Å": {"H107–C137": 1.32, "Ru110–O106": 3.19, "O106–H107": 1.45, "Ru110–C137": 2.29}, "angles_deg": {"O106–H107–C137": 144, "Ru110–C137–H107": 61, "H107–O106–Ru110": 28, "C137–Ru110–O106": 55}, "imaginary_wavenumber_per_cm": 749, "bonded_neighbours_Å": {"O106": "Si71 1.56", "H107": "C137 1.32", "Ru110": "10 C at 2.08 to 2.29", "C137": "H145 1.09, H107 1.32, C138 1.47, C136 1.54, Ru110 2.29"}, "bader_charges_e": {"O106": -1.56, "H107": 0.32, "Ru110": 0.76, "C137": -0.18, "sum over the atoms from the gas": 0.5}, "gap_eV": {"r²SCAN+rVV10": 3.37, "HSE06-D3(BJ)": 4.38}, "dipole_e_Å": 0.84}, {"state": "intermediate 1", "is": "a minimum", "energy_eV": -0.1, "lengths_Å": {"H107–C137": 1.2, "Ru110–O106": 3.35, "O106–H107": 1.83, "Ru110–C137": 2.33}, "other_bonds_since_the_reactants": "H107–Ru110 formed"}, {"state": "intermediate 2", "is": "a minimum", "energy_eV": -0.08, "lengths_Å": {"H107–C137": 1.21, "Ru110–O106": 3.25, "O106–H107": 1.76, "Ru110–C137": 2.33}, "other_bonds_since_the_reactants": "H107–Ru110 formed"}, {"state": "saddle 2", "is": "a saddle", "energy_eV": 0.0, "lengths_Å": {"H107–C137": 1.14, "Ru110–O106": 2.92, "O106–H107": 1.87, "Ru110–C137": 2.55}, "angles_deg": {"O106–H107–C137": 157, "Ru110–C137–H107": 59, "H107–O106–Ru110": 49, "C137–Ru110–O106": 65}, "imaginary_wavenumber_per_cm": 89, "bonded_neighbours_Å": {"O106": "Si71 1.55", "H107": "C137 1.14", "Ru110": "9 C at 2.10 to 2.28", "C137": "H145 1.09, H107 1.14, C138 1.50, C136 1.53"}, "bader_charges_e": {"O106": -1.59, "H107": 0.11, "Ru110": 0.82, "C137": -0.04, "sum over the atoms from the gas": 0.74}, "gap_eV": {"r²SCAN+rVV10": 2.65, "HSE06-D3(BJ)": 3.75}, "dipole_e_Å": 0.99}, {"state": "the path's end", "is": "a minimum", "energy_eV": -0.7, "lengths_Å": {"H107–C137": 1.09, "Ru110–O106": 2.15, "O106–H107": 2.25, "Ru110–C137": 3.09}, "bonded_neighbours_Å": {"O106": "Si71 1.57, Ru110 2.15", "H107": "C137 1.09", "Ru110": "9 C at 2.11 to 2.29, O106 2.15", "C137": "H107 1.09, H145 1.10, C138 1.50, C136 1.53"}, "bader_charges_e": {"O106": -1.52, "H107": 0.04, "Ru110": 0.92, "C137": 0.07, "sum over the atoms from the gas": 0.72}, "gap_eV": {"r²SCAN+rVV10": 2.91, "HSE06-D3(BJ)": 3.91}, "dipole_e_Å": 0.64}], "vibrations_at_its_top": {"method": "r²SCAN+rVV10, harmonic, with imaginary wavenumbers written as negative", "moving_atoms": "C16H23O2Ru", "zero_point_energy_less_the_reactants_eV": 0.06, "wavenumbers_per_cm": [3208, 3198, 3170, 3159, 3146, 3138, 3131, 3125, 3109, 3098, 3094, 3091, 3088, 3075, 3067, 3065, 3025, 3018, 3015, 3008, 3005, 2990, 2511, 1566, 1511, 1504, 1498, 1492, 1488, 1483, 1480, 1480, 1477, 1471, 1458, 1447, 1431, 1417, 1411, 1394, 1385, 1377, 1367, 1347, 1339, 1319, 1314, 1304, 1299, 1279, 1225, 1218, 1205, 1182, 1177, 1155, 1137, 1126, 1116, 1094, 1073, 1056, 1052, 1049, 1018, 1012, 996, 977, 972, 966, 955, 937, 925, 923, 895, 892, 886, 868, 861, 857, 852, 849, 832, 810, 735, 698, 680, 649, 629, 590, 580, 527, 518, 480, 464, 457, 439, 423, 395, 368, 355, 340, 330, 298, 283, 280, 278, 263, 262, 243, 221, 201, 185, 168, 150, 125, 109, 100, 80, 66, 61, 54, 39, 34, 13, -115]}, "positions_Å": {"saddle 2": "Si71 10.38 0.73 14.61; O106 11.21 0.85 15.92; H107 12.19 1.75 17.23; Ru110 12.60 -0.12 18.30; C111 14.49 -3.66 18.20; C112 13.91 -2.96 19.42; C113 13.52 -3.99 20.49; C114 12.70 -2.10 19.12; C115 12.26 -1.14 20.10; C116 11.07 -0.39 19.92; C117 10.39 -0.47 18.69; C118 9.25 0.43 18.36; C119 10.83 -1.43 17.71; C120 11.92 -2.26 17.95; H121 13.80 -4.42 17.82; H122 15.42 -4.17 18.48; H123 14.71 -2.97 17.39; H124 14.68 -2.30 19.85; H125 12.73 -4.65 20.11; H126 14.38 -4.61 20.75; H127 13.15 -3.51 21.40; H128 12.85 -1.01 21.01; H129 10.75 0.32 20.67; H130 9.46 0.93 17.41; H131 9.09 1.18 19.14; H132 8.33 -0.15 18.25; H133 10.33 -1.45 16.75; H134 12.21 -2.97 17.18; C135 14.42 0.95 16.10; C136 14.07 2.37 16.51; C137 13.08 2.31 17.67; C138 13.67 1.61 18.86; C139 14.60 0.57 18.61; C140 14.55 0.03 17.30; H141 15.37 0.92 15.55; H142 13.64 0.57 15.43; H143 14.97 2.91 16.82; H144 13.63 2.90 15.66; H145 12.66 3.27 17.96; H146 13.58 2.04 19.85; H147 15.15 0.10 19.42; H148 15.08 -0.90 17.12", "the path's end": "Si71 10.37 0.69 14.66; O106 11.14 0.80 16.02; H107 11.87 2.72 16.94; Ru110 11.88 -0.23 17.75; C111 14.16 -3.55 18.18; C112 13.47 -2.80 19.30; C113 13.10 -3.76 20.44; C114 12.22 -2.06 18.88; C115 11.71 -1.02 19.72; C116 10.45 -0.41 19.47; C117 9.73 -0.76 18.32; C118 8.45 -0.07 17.99; C119 10.27 -1.77 17.46; C120 11.45 -2.46 17.76; H121 13.55 -4.38 17.82; H122 15.10 -3.98 18.54; H123 14.38 -2.91 17.32; H124 14.17 -2.06 19.71; H125 12.39 -4.51 20.09; H126 13.99 -4.28 20.80; H127 12.65 -3.24 21.28; H128 12.31 -0.69 20.57; H129 10.08 0.37 20.13; H130 8.40 0.14 16.93; H131 8.36 0.87 18.53; H132 7.60 -0.70 18.25; H133 9.76 -1.99 16.53; H134 11.80 -3.23 17.09; C135 14.02 1.08 15.81; C136 13.95 2.50 16.36; C137 12.86 2.69 17.41; C138 12.90 1.58 18.43; C139 13.80 0.50 18.25; C140 13.94 0.05 16.91; H141 14.97 0.95 15.30; H142 13.23 0.92 15.06; H143 14.91 2.73 16.83; H144 13.81 3.21 15.54; H145 13.00 3.64 17.93; H146 12.64 1.85 19.45; H147 14.23 -0.04 19.09; H148 14.48 -0.87 16.75"}}, {"sort": "addition of the face's O–H to its cymene ligand and its Ru", "equation": "O–H* + Ru(cymene)(chd) → O–Ru(chd)(cymene·H)*", "reacting_bonds": {"where_the_path's_search_began": "at an OH bonded to one Si, with that group's own hydrogen", "bonds_to_form": ["H107–C120", "Ru110–O106"], "bonds_to_break": ["O106–H107"], "bonds_free_to_break_or_stay": ["Ru110–C120"]}, "outcome": "One saddle was found on the path. Another proposed path has a saddle 0.11 eV lower in r²SCAN+rVV10, but was passed over, as its product was poorer or its other stages higher or not found.", "values": [{"quantity": "barrier, from the bound molecule to the highest saddle", "eV": {"r²SCAN+rVV10": 1.65, "HSE06-D3(BJ)": 1.87, "optB88-vdW": 1.59, "rev-vdW-DF2": 1.56, "ωB97M-V": 2.11}, "agreement": "The slab's 5 methods with dispersion span 0.55 eV, or 33% of r²SCAN+rVV10's value."}, {"quantity": "energy of the highest saddle, from the reactants apart", "eV": {"r²SCAN+rVV10": 0.72, "HSE06-D3(BJ)": 0.84, "optB88-vdW": 0.36, "rev-vdW-DF2": 0.77, "ωB97M-V": 1.03}, "agreement": "The slab's 5 methods with dispersion agree on the sign, and span 0.67 eV, or 93% of r²SCAN+rVV10's value."}, {"quantity": "reaction energy with all the products on the surface, from the reactants apart", "eV": {"r²SCAN+rVV10": -0.23, "HSE06-D3(BJ)": -0.14, "optB88-vdW": -0.56, "rev-vdW-DF2": -0.11, "ωB97M-V": -0.24}, "agreement": "The slab's 5 methods with dispersion agree on the sign, and span 0.45 eV, or 196% of r²SCAN+rVV10's value."}], "states": [{"state": "the saddle", "is": "a saddle", "energy_eV": 0.72, "lengths_Å": {"H107–C120": 1.38, "Ru110–O106": 2.23, "O106–H107": 1.25, "Ru110–C120": 2.95}, "angles_deg": {"O106–H107–C120": 152, "Ru110–C120–H107": 60, "H107–O106–Ru110": 90, "C120–Ru110–O106": 57}, "imaginary_wavenumber_per_cm": 1194, "bonded_neighbours_Å": {"O106": "H107 1.25, Si71 1.60, Ru110 2.23", "H107": "O106 1.25, C120 1.38", "Ru110": "C138 2.09, C139 2.09, C116 2.10, C140 2.13, C137 2.15, C117 2.29, C115 2.35, O106 2.23", "C120": "H134 1.09, H107 1.38, C114 1.43, C119 1.46"}, "bader_charges_e": {"O106": -1.46, "H107": 0.43, "Ru110": 0.79, "C120": -0.15, "sum over the atoms from the gas": 0.25}, "gap_eV": {"r²SCAN+rVV10": 2.62, "HSE06-D3(BJ)": 3.5}, "dipole_e_Å": 0.17, "other_bonds_since_the_reactants": "Ru110–C114 parted"}, {"state": "the path's end", "is": "a minimum", "energy_eV": -0.23, "lengths_Å": {"H107–C120": 1.09, "Ru110–O106": 2.09, "O106–H107": 2.57, "Ru110–C120": 2.83}, "bonded_neighbours_Å": {"O106": "Si71 1.55, Ru110 2.09", "H107": "C120 1.09", "Ru110": "O106 2.09, 9 C at 2.12 to 2.41", "C120": "H107 1.09, H134 1.10, C119 1.50, C114 1.51"}, "bader_charges_e": {"O106": -1.52, "H107": 0.03, "Ru110": 0.93, "C120": 0.08, "sum over the atoms from the gas": 0.73}, "gap_eV": {"r²SCAN+rVV10": 2.92, "HSE06-D3(BJ)": 4.01}, "dipole_e_Å": 0.52}]}, {"sort": "loss of its chd to the gas", "equation": "Ru(cymene)(chd) → Ru(cymene)* + chd", "outcome": "DFT joined no sound path from the reactants to the product. A further search near the proposed top found a saddle.", "doubts": ["Some of these results are doubtful; see the notes after them."], "values": [{"quantity": "barrier, from the bound molecule to the highest saddle", "eV": {"HSE06-D3(BJ)": 3.76, "optB88-vdW": 3.45, "rev-vdW-DF2": 3.59}}, {"quantity": "energy of the highest saddle, from the reactants apart", "eV": {"HSE06-D3(BJ)": 2.74, "optB88-vdW": 2.22, "rev-vdW-DF2": 2.8}}, {"quantity": "reaction energy with the by-product in the gas, from the reactants apart", "eV": {"r²SCAN+rVV10": 3.01, "HSE06-D3(BJ)": 2.84, "optB88-vdW": 2.61, "rev-vdW-DF2": 3.07, "ωB97M-V": 2.71}, "agreement": "The slab's 5 methods with dispersion agree on the sign, and span 0.46 eV, or 15% of r²SCAN+rVV10's value."}], "notes": ["HSE06-D3(BJ)'s values are less sure, since the program warned of the surface after the step (dispersion reference change)."], "states": [{"state": "the saddle", "lengths_Å": {"Ru110–O106": 2.28, "Ru110–C137": 5.21, "Ru110–C138": 4.86, "Ru110–C140": 2.96}, "imaginary_wavenumber_per_cm": 62, "bonded_neighbours_Å": {"O106": "H107 1.00, Si71 1.64, Ru110 2.28", "Ru110": "C119 2.12, C117 2.17, C115 2.18, C114 2.21, C120 2.26, C116 2.27, O106 2.28", "C137": "H145 1.08, C138 1.35, C136 1.50", "C138": "H146 1.09, C137 1.35, C139 1.44", "C139": "H147 1.09, C140 1.38, C138 1.44", "C140": "H148 1.07, C139 1.38, C135 1.50"}, "bader_charges_e": {"O106": -1.46, "Ru110": 0.57, "C137": -0.05, "C138": -0.04, "C139": -0.13, "C140": -0.09}, "gap_eV": {"r²SCAN+rVV10": 1.16, "HSE06-D3(BJ)": 1.92}, "dipole_e_Å": -0.27}, {"state": "the surface after the step", "is": "a minimum", "lengths_Å": {"Ru110–O76": 2.46}, "bonded_neighbours_Å": {"O76": "Si67 1.61, Si69 1.63", "Ru110": "C115 2.04, C114 2.05, C120 2.09, C116 2.09, O77 2.39"}, "bader_charges_e": {"O76": -1.67, "Ru110": 0.52}, "gap_eV": {"r²SCAN+rVV10": 1.6, "HSE06-D3(BJ)": 2.48}, "band_edges_from_the_vacuum_eV": {"r²SCAN+rVV10": {"highest_filled": -3.32, "lowest_empty": -1.72}, "HSE06-D3(BJ)": {"highest_filled": -4.02, "lowest_empty": -1.54}}, "dipole_e_Å": -0.4, "other_bonds_since_the_reactants": "O77–Ru110 formed, and Ru110–C117 and Ru110–C119 parted"}], "notes_on_the_results": {"doubts": ["Its saddle is that of one stage of the reaction, and wasn't joined to the reactants and the product, so a higher one may lie on the way."]}}], "rates": {"about": "Rates are by transition-state theory, from each named method's energies on r²SCAN+rVV10's structures, with a value for each temperature. The spread is the range of the methods' logarithms. rev-vdW-DF2 and optB88-vdW are close kin, so their agreement shows little. Gases are ideal, with their translation, rigid rotation, symmetry number and spin. Calculated vibrations are r²SCAN+rVV10's harmonic ones, of the whole molecule and of the surface's light atoms that it engages. A small imaginary one counts as real, and any under 50 cm⁻¹ is raised to that. Estimated vibrations come from a rule of ours, which turns a gas's rigid motions into soft vibrations and is fitted to calculated ones, so their prefactors are only typical ones. On 919 calculated states, most of them outside that fit, it misses the free energy's thermal part by 12% on average (about 13-fold in a rate at 280 °C), and by far more with bulky ligands, so it's shifted to match a like calculated state where there is one. Every site is taken to cover 0.2 nm², to match the calculated one, to ignore its neighbours and to trap each molecule that strikes it while it's empty. Desorption follows from that by detailed balance. “At once” marks a constant over kT/h, about 10¹³ s⁻¹, where this theory fails and no spread is given. A reaction's rate is how fast an unreacted site is converted for good, if that were its only reaction. A product can fall back until its by-product leaves, or until a further step uses it up, which is assumed to take a second. Only the time that a site spends unreacted is counted, so a rate can exceed that step's. The rate includes the wait for a molecule, so it can't exceed the collisions, and methods that all reach that limit may still differ on the barrier. Tunnelling, other conformers and a weakly bound molecule's free gliding are left out, so the spread isn't the whole error. These are single steps on an ideal face, and not rates of growth.", "celsius": [150, 250, 350, 450], "gas_pressure_Pa": 10, "log10_collisions_with_a_site_per_second": [4.2, 4.1, 4.1, 4.0], "the_whole_molecule": {"vibrations": "calculated", "entropy_of_adsorption_J_per_mol_K_at_250_C_and_1_bar": -214, "desorption": {"log10_prefactor_per_second_at_250_C": 19.1, "arrhenius_activation_energy_eV_at_250_C": {"r²SCAN+rVV10": 0.81, "rev-vdW-DF2": 0.67, "optB88-vdW": 1.11, "HSE06-D3(BJ)": 0.9, "ωB97M-V": 0.96}, "log10_rate_constant_per_second": {"r²SCAN+rVV10": [9.4, 11.3, 12.5, "at once"], "rev-vdW-DF2": [11.0, 12.6, "at once", "at once"], "optB88-vdW": [5.9, 8.4, 10.1, 11.3], "HSE06-D3(BJ)": [8.3, 10.4, 11.8, 12.7], "ωB97M-V": [7.6, 9.8, 11.3, 12.3], "spread": [5.1, 4.2, null, null]}}, "log10_share_of_sites_taken_if_it_did_not_react": {"r²SCAN+rVV10": [-5.2, -7.2, -8.4, -9.3], "rev-vdW-DF2": [-6.9, -8.5, -9.5, -10.3], "optB88-vdW": [-1.7, -4.3, -6.0, -7.3], "HSE06-D3(BJ)": [-4.2, -6.3, -7.7, -8.7], "ωB97M-V": [-3.5, -5.7, -7.2, -8.3], "spread": [5.2, 4.2, 3.5, 3.0]}}, "reactions": [{"equation": "O–H* + Ru(cymene)(chd) → O–Ru(cymene)(chd·H)*", "note": "By r²SCAN+rVV10 at 150 °C its product mostly falls back, so its rate rests on the assumed further step, and would be higher if that is quicker.", "vibrations": "calculated", "over_its_transition_state_from_the_bound_molecule": {"log10_prefactor_per_second_at_250_C": 12.0, "arrhenius_activation_energy_eV_at_250_C": {"r²SCAN+rVV10": 0.92, "rev-vdW-DF2": 0.9, "optB88-vdW": 0.93, "HSE06-D3(BJ)": 1.02, "ωB97M-V": 0.97}, "log10_rate_constant_per_second": {"r²SCAN+rVV10": [1.0, 3.1, 4.5, 5.5], "rev-vdW-DF2": [1.2, 3.3, 4.7, 5.7], "optB88-vdW": [0.9, 3.0, 4.4, 5.5], "HSE06-D3(BJ)": [-0.1, 2.2, 3.8, 4.9], "ωB97M-V": [0.4, 2.6, 4.1, 5.2], "spread": [1.3, 1.1, 0.9, 0.8]}}, "log10_reverse_rate_constant_per_second": {"r²SCAN+rVV10": [5.3, 6.8, 7.8, 8.5], "rev-vdW-DF2": [6.3, 7.6, 8.5, 9.1], "optB88-vdW": [5.7, 7.1, 8.1, 8.8], "HSE06-D3(BJ)": [5.9, 7.3, 8.2, 8.9], "ωB97M-V": [5.3, 6.8, 7.8, 8.6], "spread": [1.0, 0.8, 0.7, 0.6]}, "log10_rate_of_first_reaching_its_product_per_site_per_second": {"r²SCAN+rVV10": [-4.3, -4.1, -3.9, -3.8], "rev-vdW-DF2": [-5.7, -5.2, -4.9, -4.6], "optB88-vdW": [-0.9, -1.3, -1.6, -1.8], "HSE06-D3(BJ)": [-4.3, -4.1, -3.9, -3.8], "ωB97M-V": [-3.1, -3.1, -3.1, -3.1], "spread": [4.8, 3.9, 3.3, 2.8]}, "log10_rate_per_site_per_second_if_it_were_the_only_reaction": {"r²SCAN+rVV10": [-9.6, -10.9, -11.7, -12.3], "rev-vdW-DF2": [-12.0, -12.8, -13.4, -13.7], "optB88-vdW": [-6.5, -8.4, -9.7, -10.6], "HSE06-D3(BJ)": [-10.2, -11.4, -12.2, -12.7], "ωB97M-V": [-8.4, -9.9, -10.9, -11.7], "spread": [5.5, 4.4, 3.7, 3.1]}}, {"equation": "O–H* + Ru(cymene)(chd) → O–Ru(chd)(cymene·H)*", "note": "By r²SCAN+rVV10 at 150 °C its product mostly falls back, so its rate rests on the assumed further step, and would be higher if that is quicker.", "vibrations": "calculated and estimated", "over_its_transition_state_from_the_bound_molecule": {"log10_prefactor_per_second_at_250_C": 12.0, "log10_rate_constant_per_second": {"r²SCAN+rVV10": [-6.9, -3.3, -0.9, 0.9], "rev-vdW-DF2": [-5.9, -2.4, -0.1, 1.5], "optB88-vdW": [-6.2, -2.7, -0.3, 1.4], "HSE06-D3(BJ)": [-9.4, -5.3, -2.6, -0.6], "ωB97M-V": [-12.4, -7.7, -4.6, -2.3], "spread": [6.5, 5.3, 4.5, 3.8]}}, "log10_rate_per_site_per_second_if_it_were_the_only_reaction": {"r²SCAN+rVV10": [-15.2, -15.4, -15.6, -15.6], "rev-vdW-DF2": [-16.6, -16.5, -16.5, -16.5], "optB88-vdW": [-11.2, -12.2, -12.9, -13.3], "HSE06-D3(BJ)": [-16.3, -16.3, -16.3, -16.3], "ωB97M-V": [-15.9, -15.3, -15.4, -15.5], "spread": [5.4, 4.3, 3.6, 3.2]}}, {"equation": "Ru(cymene)(chd) → Ru(cymene)* + chd", "vibrations": "calculated and estimated", "over_its_transition_state_from_the_bound_molecule": {"log10_prefactor_per_second_at_250_C": 12.0, "log10_rate_constant_per_second": {"rev-vdW-DF2": [-30.7, -22.5, -17.0, -13.0], "optB88-vdW": [-28.9, -21.1, -15.8, -12.0], "HSE06-D3(BJ)": [-32.7, -24.1, -18.3, -14.2]}}, "log10_rate_per_site_per_second_if_it_were_the_only_reaction": {"rev-vdW-DF2": [-37.6, -31.0, -26.5, -23.3], "optB88-vdW": [-31.1, -25.6, -21.9, -19.3], "HSE06-D3(BJ)": [-36.8, -30.4, -26.0, -22.8]}}]}, "notes_on_the_results": {"doubts": ["D3's coefficients for Ru switch near these structures, by a step of about 0.13 eV for each such atom, so HSE06-D3(BJ)'s values are less sure."]}, "run_times": ["placing of the adsorbate's starts, by geometry alone: 10 s on 4 vCPUs (Intel Xeon).", "relaxations with a learned potential, and not DFT, 2 runs (148 atoms): 1 to 62 s each on one shared H100.", "anneals by molecular dynamics, and relaxations with a learned potential, and not DFT, 4 runs (134 to 148 atoms): 35 to 75 s each on one shared H100.", "search for poses with the learned potential PET-MAD-S 1.6.0 and D3 (148 atoms): 1,679 s on 16 vCPUs (Intel Xeon).", "r²SCAN+rVV10 relaxation, with the learned potential PET-MAD choosing the steps, 12 runs (109 to 148 atoms): 38 to 166 s each on 16 vCPUs (AMD EPYC, Intel Xeon).", "r²SCAN+rVV10 single point, with a search for lower electronic states, 17 runs (109 to 148 atoms): 52 to 213 s each on 16 vCPUs (AMD EPYC, Intel Xeon).", "r²SCAN+rVV10 relaxation of a molecule in the DFT code, with the learned potential PET-MAD choosing the steps (39 atoms): 61 s on 16 vCPUs (AMD EPYC).", "r²SCAN+rVV10 single point of a molecule in the DFT code, with a search for lower electronic states (39 atoms): 84 s on 16 vCPUs (AMD EPYC).", "search for the step's paths with the learned potential PET-MAD and D3(BJ), 3 runs (148 atoms): 7,050 to 13,767 s each on 16 vCPUs (AMD EPYC).", "first guesses at the step's saddles with the learned potential PET-MAD and D3(BJ), 3 runs (148 atoms): 595 to 816 s each on 16 vCPUs (AMD EPYC).", "searches for saddles and their ends with a learned potential, and not DFT, 9 runs (148 atoms): 31 to 327 s each on one shared H100.", "turning groups about their bonds, with no energies, 3 runs: 4 s each on 4 vCPUs (AMD EPYC).", "checks of the proposed structures with the learned potential PET-MAD and D3(BJ), 3 runs (148 atoms): 270 to 538 s each on 8 vCPUs (AMD EPYC, Intel Xeon).", "r²SCAN+rVV10 search for saddles and their ends in the DFT code, with the learned potential PET-MAD choosing the steps, 3 runs (148 atoms): 2,951 to 13,133 s each on 16 vCPUs (AMD EPYC, Intel Xeon).", "rev-vdW-DF2 single point of a molecule in the DFT code, with a search for lower electronic states (39 atoms): 70 s on 16 vCPUs (Intel Xeon).", "optB88-vdW single point of a molecule in the DFT code, with a search for lower electronic states (39 atoms): 42 s on 16 vCPUs (AMD EPYC).", "HSE06-D3(BJ) single point of a molecule in the DFT code, with a search for lower electronic states (39 atoms): 14 s on one H200.", "ωB97M-V single point of a molecule in the DFT code, with a search for lower electronic states (39 atoms): 25 s on one H200.", "rev-vdW-DF2 single point, with a search for lower electronic states, 4 runs (109 to 148 atoms): 49 to 80 s each on 16 vCPUs (AMD EPYC).", "optB88-vdW single point, with a search for lower electronic states, 4 runs (109 to 148 atoms): 37 to 101 s each on 16 vCPUs (AMD EPYC).", "HSE06-D3(BJ) single point, with a search for lower electronic states, 4 runs (109 to 148 atoms): 16 to 37 s each on one H200.", "ωB97M-V single point, with a search for lower electronic states, 3 runs (109 to 148 atoms): 30 to 46 s each on one H200.", "rev-vdW-DF2 single points on 4 structures in the DFT code, with a search for lower electronic states (148 atoms): 383 s on 16 vCPUs (AMD EPYC).", "optB88-vdW single points on 4 structures in the DFT code, with a search for lower electronic states (148 atoms): 240 s on 16 vCPUs (AMD EPYC).", "HSE06-D3(BJ) single points on 4 structures in the DFT code, with a search for lower electronic states (148 atoms): 49 s on one H200.", "ωB97M-V single points on 4 structures in the DFT code, with a search for lower electronic states (148 atoms): 140 s on one H200.", "rev-vdW-DF2 single points on 3 structures in the DFT code, with a search for lower electronic states (148 atoms): 187 s on 16 vCPUs (AMD EPYC).", "optB88-vdW single points on 3 structures in the DFT code, with a search for lower electronic states (148 atoms): 185 s on 16 vCPUs (AMD EPYC).", "HSE06-D3(BJ) single points on 3 structures in the DFT code, with a search for lower electronic states (148 atoms): 43 s on one H200.", "ωB97M-V single points on 3 structures in the DFT code, with a search for lower electronic states (148 atoms): 118 s on one H200.", "search for the lowest product with the learned potential PET-MAD and D3(BJ) (148 atoms): 866 s on 16 vCPUs (AMD EPYC).", "r²SCAN+rVV10 relaxation of a molecule in the DFT code, with the learned potential PET-MAD choosing the steps (14 atoms): 48 s on 8 vCPUs (Intel Xeon).", "r²SCAN+rVV10 single point of a molecule in the DFT code, with a search for lower electronic states (14 atoms): 47 s on 8 vCPUs (AMD EPYC).", "r²SCAN+rVV10 search near a path's top in the DFT code, with the learned potential PET-MAD choosing the steps (148 atoms): 1,035 s on 16 vCPUs (Intel Xeon).", "rev-vdW-DF2 single point of a molecule in the DFT code, with a search for lower electronic states (14 atoms): 73 s on 8 vCPUs (Intel Xeon).", "optB88-vdW single point of a molecule in the DFT code, with a search for lower electronic states (14 atoms): 75 s on 8 vCPUs (Intel Xeon).", "HSE06-D3(BJ) single point of a molecule in the DFT code, with a search for lower electronic states (14 atoms): 48 s on 8 vCPUs (Intel Xeon).", "ωB97M-V single point of a molecule in the DFT code, with a search for lower electronic states (14 atoms): 127 s on 8 vCPUs (Intel Xeon).", "r²SCAN+rVV10 force constants by finite differences in the DFT code, 11 runs (39 to 148 atoms): 223 to 3,051 s each on 16 vCPUs (AMD EPYC, Intel Xeon)."]}